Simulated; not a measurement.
{"film": "amorphous In–Ga–Zn oxide (In:Ga:Zn = 2:1:2)", "defect": "one H in an oxygen vacancy", "method": "Plane-wave PAW DFT in VASP 6.6.1, with the potentials In_d, Ga_d_GW, Zn, O and H, at 450 eV, in a periodic amorphous cell of about 72 metal atoms, made self-consistent at the one k-point (¼, ¼, ¼). Each run begins with a rough one in PBEsol, which in a charged cell gives a BRMIX warning, as it starts from neutral atoms. Every run is a single point at a structure that r²SCAN relaxed in our DFT code, in a cell that a learned potential had quenched. A defect's structure is a minimum from a search about one site. It needn't be the lowest there, nor its charge the stable one. The cell has one defect for about 100 O, and a uniform background cancels any charge. Its O are matched to the perfect film's by the least movement, which also names any vacant site, and a distance from the defect is from the nearest of that site and its H. r²SCAN and LAK are meta-GGAs, and HSE06 is a screened hybrid. A shift is a core electron's binding energy, as XPS sees it, less its element's mean in the perfect cell. An initial-state shift has no hole, and is that of the depth of r²SCAN's 1s level, for the metals too. A shift with the hole comes from the cost in total energy of taking an electron from one atom's O 1s, In 3d, Ga 2p or Zn 2p shell and out of the cell, while the valence electrons relax, without spin, and the atoms and the other core electrons are held. That cost less the 1s level's depth is set against its mean over eight O, or two atoms of that metal, drawn at random from the perfect cell, and the difference is added to the initial-state shift. A defect's cell is aligned with the perfect one on the levels of the half of the atoms that lie furthest from the defect. The atoms described are any hydroxyl's O, the nearest metal to any H on metal and, where electrons are trapped, the nearby metal or pair of metals whose spheres gain most s electrons in r²SCAN. Beside an H, those must also match the metals that hold the electrons in our DFT code. If that leaves no O or no metal, the most changed one is added, which is that within 4 Å whose 1s level the defect moves most, up or down. In, Ga and Zn count as bonded to O within 2.65, 2.35 and 2.5 Å, and to H within 2.45, 2.2 and 2.25, and H to O within 1.3.", "film's_making": "The film is modelled by 7 cubic, periodic and stoichiometric cells of 161 atoms, with no surface and no hydrogen of their own. A learned potential cooled each from a melt, at 10 K/ps from 1,900 to 700 K, at no pressure. 1 more of this film's cells was dropped for beginning to crystallise. r²SCAN relaxed the cells to zero pressure, though a cube keeps a shear stress of about 1 GPa, and aged them: it put a vacancy (neutral, and +2) or a proton at each O, or a hydride beside each metal atom, relaxed, undid that and relaxed again, and kept any form that was over 0.04 eV lower with no O–O or metal–metal bond. A wider search can still find lower ones. A sputtered or ALD film isn't made so, and its structure may differ.", "known_errors": "An initial-state shift can have the wrong sign beside a defect: in our first 450 or so defects, r²SCAN's hole added 0.4 to 1.0 eV at a hydroxyl, and took 0.3 to 1.0 eV from a metal with trapped electrons, 0.2 ± 0.1 from a hydride's metal and 0.1 ± 0.2 from an O beside a vacancy. Beside a charged defect that was alone, with no free carriers, the shifts would be roughly 0.2 eV higher for each positive charge and lower for each negative one, which can be 100% of them, and that isn't added. The few drawn atoms leave the zero of the shifts with a hole unsure by about 0.04 eV, or 8% of a shift of 0.5 eV. In five defects' cells, a cutoff of 600 eV or four k-points moved r²SCAN's shifts by at most 0.01 eV, or 2% of their mean size. Between gases, such shifts were within about 5% of those of PySCF with all electrons, though each metal had only two or three gases. No larger cell was tried, and no second code has repeated a film.", "lab_check": "Against hydroxyls' measured O 1s shifts in eight crystalline hydroxides and oxyhydroxides, r²SCAN's were 14% (0.16 eV) off on average, mostly too small, which passes our bar of 25%. LAK's and HSE06's were 12% off. In amorphous InGaZnO₄, ZnGa₂O₄ and ZnAl₂O₄, seven separations of O 1s from a metal's line, less the same in that metal's own oxide, were 92% (0.23 eV) off in r²SCAN, which misses that bar, though the sources themselves scatter by 0.1 to 0.3 eV. The shifts of metal–metal bonds in GaSe and InSe had the right sign and were 33% too small, but are too few for a test. No shift at a vacancy or a hydride was checked.", "series": "XPS shifts: single H atoms in oxygen vacancies in amorphous In–Ga–Zn oxide (In:Ga:Zn = 2:1:2)", "cell": {"name": "cell 1, site 81", "atoms_with_no_defect": "In28 Ga14 Zn28 O91", "side_Å": 12.74, "film's_density_g/cm³": 6.03}, "charge": "+1", "hydrogen_is": "H on metal", "metals_about_the_vacant_site_in_the_perfect_film": "InGaZn2", "atoms_within_4_Å_of_the_defect_or_described_below,_by_their_numbers_in_this_cell,_xyz_in_Å": "the vacant site: -0.22 -0.08 0.38; H 160: 0.00 0.00 0.00; Zn 48: 0.62 1.38 -0.70; Zn 69: 0.39 -1.34 -0.99; Ga 28: -2.27 0.21 1.07; O 87: -1.32 -0.26 2.63; O 148: -2.55 0.91 -0.62; O 96: -1.32 -1.70 -1.85; O 125: 2.28 -0.89 1.53; O 103: 1.27 1.40 2.34; In 15: 0.80 -0.67 3.01; Zn 67: -1.83 0.17 -2.28; O 113: -0.58 1.76 -2.29; O 152: 0.99 -2.81 0.06; O 107: 2.50 1.63 -0.31; O 147: 1.64 -0.78 -2.41; O 88: -0.15 3.12 -0.04; O 156: -2.37 1.96 1.77; Ga 33: 2.86 0.89 1.38; O 111: -3.20 -1.41 0.96; Zn 43: -1.81 2.86 -1.04; In 1: -0.53 3.07 2.00; Ga 35: 2.72 -2.48 0.59; O 126: 0.05 -2.63 3.26; In 22: -2.67 -3.19 0.04; Zn 60: -1.79 -1.97 3.50", "about_this_form": ["The film doesn't go back once this defect is undone, so its changes include a lasting rearrangement."], "atoms": [{"line": "O 1s of atom 96", "is": "the most changed O within 4 Å", "neighbours_(and_how_many_O_each_metal_has)": "Zn at 1.95 Å (3 O), Zn at 1.99 Å (4 O), In at 2.07 Å (4 O)", "from_the_defect_Å": 2.84, "in_the_perfect_film": "Zn at 1.91 Å (4 O), In at 2.12 Å (5 O), In at 2.22 Å (5 O)", "moved_from_there_Å": 0.47, "initial-state_shift_in_r²SCAN_eV": 0.58, "of_which_the_change_from_the_perfect_film_eV": 0.58, "shift_with_the_hole_eV": {"r²SCAN": 0.32, "LAK": 0.32, "HSE06": 0.34}}, {"line": "Zn 2p of atom 48", "is": "the nearest metal to an H on metal", "neighbours": "O at 1.93, 2.01 and 2.03 Å; H at 1.67 Å; nearest metal Zn at 2.74 Å", "from_the_defect_Å": 1.67, "in_the_perfect_film": "O at 1.92, 1.98, 2.04 and 2.05 Å; nearest metal Zn at 2.88 Å", "moved_from_there_Å": 0.11, "initial-state_shift_in_r²SCAN_eV": 1.0, "of_which_the_change_from_the_perfect_film_eV": 0.81, "shift_with_the_hole_eV": {"r²SCAN": 0.68, "LAK": 0.67, "HSE06": 0.68}}], "other_atoms_within_4_Å": {"columns": "the atom (and its neighbours), its distance from the defect in Å, its initial-state shift in r²SCAN, and the change in that from the perfect film, in eV", "rows": ["Zn 69 (3 O and 1 H, was 4 O) 1.71 0.66 0.63", "Ga 28 (4 O, was 5 O) 2.19 0.41 0.67", "O 87 (In2GaZn) 2.52 0.13 0.17", "O 148 (GaZn3) 2.72 -0.20 0.24", "O 125 (InGa2, was In2Ga2) 2.87 -0.18 -0.09", "O 103 (In2Ga2) 2.88 0.15 0.06", "In 15 (5 O) 2.89 0.17 -0.05", "Zn 67 (4 O) 2.92 0.16 0.22", "O 113 (GaZn3) 2.95 0.64 0.41", "O 152 (InGaZn) 2.98 0.17 -0.24", "O 107 (Ga2Zn) 3.00 0.60 0.36", "O 147 (Ga2Zn) 3.02 0.43 0.02", "O 88 (InZn3) 3.12 0.54 0.37", "O 156 (In3Ga) 3.28 0.10 0.24", "Ga 33 (4 O, was 5 O) 3.30 0.33 0.07", "O 111 (InGaZn) 3.31 0.43 0.51", "Zn 43 (4 O) 3.54 0.52 0.22", "In 1 (6 O) 3.56 0.26 0.29", "Ga 35 (4 O) 3.73 0.05 -0.07", "O 126 (In2Zn, was In3Zn) 3.86 -0.58 -0.44", "In 22 (4 O, was 5 O) 3.97 0.76 0.56", "Zn 60 (4 O) 3.98 -0.30 -0.15"]}, "initial-state_shifts_in_r²SCAN_of_the_cell's_90_O": {"mean_change_from_the_perfect_film_of_the_13_within_4_Å_eV": 0.17, "greatest_eV": {"here": 1.1, "at_the_same_sites_in_the_perfect_film": 1.14}, "number_over_+0.8_eV": {"here": 2, "at_the_same_sites_in_the_perfect_film": 1}}, "rough_addition_to_the_shifts_beside_the_defect_if_it_were_alone,_with_no_background_or_free_carriers,_as_a_point_charge_in_the_film's_calculated_static_permittivity_eV": 0.2, "mean_seconds_for_one_hole_on_16_vCPUs,_with_the_last_two_starting_from_r²SCAN's_orbitals": {"the start in PBEsol": 222, "r²SCAN": 410, "LAK": 498, "HSE06": 2581}, "run_times": ["r²SCAN ground state, with core levels and field gradients, in VASP, 2 runs (161 atoms): 555 to 588 s each on 16 vCPUs (Intel Xeon).", "single points with a core hole in r²SCAN, then LAK, then HSE06, in VASP, 2 runs (161 atoms): 3,372 to 4,051 s each on 16 vCPUs (AMD EPYC, Intel Xeon).", "LAK ground state, with core levels and field gradients, in VASP (161 atoms): 565 s on 16 vCPUs (Intel Xeon).", "HSE06 ground state, with core levels and field gradients, in VASP (161 atoms): 2,763 s on 16 vCPUs (AMD EPYC)."]}